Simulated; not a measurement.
{"formula": "Cu6CrO8", "space_group": "Fm-3m", "property": "refractive index and optical absorption", "method": {"name": "r²SCAN+U by independent particles, moved to HSE06's gap, without excitons, local fields, phonons or spin–orbit coupling", "program": "dft", "known_error": "Our tests don't cover a spectrum that fails its checks."}, "notes": ["HSE06 can hold up moments and open a false gap in a compound that is really a metal, as many with one d electron or a mixed valence are.", "The remaining notes are on the crystal's structure and ground state.", "r²SCAN binds monovalent Cu in oxides too weakly against divalent Cu and the metal, by about 0.1 eV for each Cu atom in our test against measurement. So it makes Cu₂O unstable against CuO and Cu, though the real one is stable.", "r²SCAN+U can choose the wrong magnetic order, or give one to a crystal that really has none."], "caution": "Some of these results are doubtful; see the notes after them.", "structure": {"cell": {"a": 9.004}, "sites": [["Cu", "24d", 0, 0.25, 0.25], ["Cr", "4a", 0, 0, 0], ["O", "32f", 0.1358, 0.1358, 0.1358]], "relaxed_in": "r²SCAN+U (U = 1 eV on Cr)", "starting_structure": "a calculated one, made by putting other elements into a structure from the Materials Project or the Crystallography Open Database and relaxing it with the learned potential PET-OMat"}, "values": {"refractive_index_at_589_nm": null, "onset_of_direct_absorption_at_1_per_μm_eV": null}, "ground_state": {"method": "r²SCAN+U", "program": "dft", "energy_above_hull_meV_per_atom": 96, "magnetic_order": "antiferromagnetic", "kind_of_order_is_decided_in_this_method": false}, "notes_on_the_results": {"notes": ["The unshifted direct gap is under 0.15 eV. The dipoles grow as one over that gap, and a shift doesn't shrink them, so the absorption near the edge can be far too high. So none of the figures in these notes is given as a value.", "Optical spectrum by independent particles, in the DFT code with r²SCAN+U, without excitons, local fields, phonons or spin–orbit coupling. Every transition is moved up by 1.96 eV, which makes the least direct gap 2.01 eV, as in HSE06. The band gap in HSE06 is 1.87 eV, and without phonons nothing is absorbed between the two.", "The transition across r²SCAN+U's least direct gap is forbidden or nearly so: its Kane energy 2|p|²/m is under 0.01 eV. No transition at that point up to 3.0 eV higher has a mean Kane energy of 1 eV.", "Averaged over polarisations, absorption reaches 1 per μm (10⁴ cm⁻¹) at 2.02 eV, which is 0.15 eV above the band gap of 1.87 eV, and 10 per μm at 2.53 eV. At 589 nm (2.10 eV) it is 3.5 per μm.", "Some polarisation reaches 1 per μm at 2.01 eV, and at 2.16 eV all of them do, a spread of 0.15 eV.", "Up to 9 eV, the mean ε₂, smoothed by 0.1 eV, has peaks of 14 at 2.9 eV, 7.6 at 5.2 eV, 4.5 at 7.0 eV and 4.2 at 7.9 eV.", "With the ions held, the mean permittivity is 7.44 in the static limit, for a long-wave index of 2.73 and a birefringence of 0.043. At 589 nm the mean refractive index is 3.37, with a birefringence of 0.238. That photon's energy lies above the direct gap, so the index there is the real part of a complex one, and can change fast with the wavelength. The mean index rises by 0.7510 from 656 to 486 nm, for an Abbe number of 3.2, which doesn't count, since the crystal absorbs at or near those wavelengths.", "Sunlight (AM1.5G) offers 17.6 mA/cm² above the band gap of 1.87 eV, of which a film 500 nm thick on a mirror, with no reflection at its front, absorbs 14.0 by direct transitions. With only the radiative loss of a perfect absorber with that gap, the film's efficiency would be 20.2%.", "The shift exceeds the gap that it corrects, so the strength of the absorption near the edge is uncertain. In a magnet one shift for all transitions is crude, and those within an ion's own shell, which colour many such crystals, are missing. Its magnetic order, with its orbitals, has less symmetry than the given structure, and so adds to any difference between polarisations. Domains, or warmth, would average that part out.", "The order of its spins splits polarisations that the given structure makes alike, so the spread of the onsets is unsure, and the birefringence may owe something to that order.", "The remaining notes are on the crystal's structure and ground state.", "The magnetic order is undecided, since the lowest states are too close to rank with confidence.", "In its magnetic order, a distortion shifts atoms by up to 0.01 Å, which is averaged out in the structure that is given.", "The crystal has moments on Cu, which has no U, and in our tests on such compounds so narrow a gap in r²SCAN+U was typically a seventh of HSE06's."]}, "run_times": {"this_property": ["HSE06 single point with band energies (30 atoms, 24 k-points, bands at 5 k-points, spin-polarised): 2.2 min on 16 vCPUs (AMD EPYC).", "r²SCAN+U single point with independent-particle optics (30 atoms, 256 k-points, 268 bands, k·p interpolation between the k-points, spin-polarised): 9.6 min on 16 vCPUs (Intel Xeon).", "r²SCAN+U single point with independent-particle optics, with its SCF unconverged (30 atoms, 256 k-points, 1 k-point for the optics, 45 empty bands, spin-polarised): 22 min on 16 vCPUs (Intel Xeon).", "r²SCAN+U single point with independent-particle optics (30 atoms, 256 k-points, 1 k-point for the optics, 45 empty bands, spin-polarised): 10 min on 16 vCPUs (Intel Xeon).", "Together these used 12 vCPU-hours."]}}